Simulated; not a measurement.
{"formula": "C11H16Cl2HgN4", "space_group": "P-1", "property": "band gap", "method": {"name": "HSE06, without phonons or spin–orbit coupling, but for the values that name the coupling", "program": "dft", "known_error": "In our tests on crystals of molecules or rare-gas atoms, HSE06's gap was 2 to 4.6 eV narrower than our G₀W₀'s and 3.8 narrower than one measured band gap, though 0.3 above one edge of absorption."}, "notes": ["The change that spin–orbit coupling makes to the gap is from HSE06 made self-consistent with it.", "Coordinates of k are in the reciprocal axes of the conventional cell."], "values": {"band_gap_eV": 4.74, "gap_type": "direct", "valence_top_at": "Γ", "conduction_bottom_at": "Γ", "least_direct_gap_eV": 4.74, "band_gap_with_spin_orbit_eV": 4.75, "gap_type_with_spin_orbit": "indirect, but nearly direct", "least_direct_gap_with_spin_orbit_eV": 4.76}, "structure": {"cell": {"a": 7.539, "b": 9.053, "c": 11.458, "alpha": 67.98, "beta": 71.86, "gamma": 81.11}, "sites": [["N", "2i", 0.0762, 0.4556, 0.2281], ["N", "2i", 0.0817, 0.5975, 0.1279], ["N", "2i", 0.2433, 0.5499, 0.6424], ["N", "2i", 0.3143, 0.4086, 0.7115], ["H", "2i", 0.0187, 0.6729, 0.5737], ["H", "2i", 0.027, 0.4615, 0.617], ["H", "2i", 0.0787, 0.1148, 0.3191], ["H", "2i", 0.1115, 0.7733, 0.8733], ["H", "2i", 0.265, 0.1727, 0.3536], ["H", "2i", 0.3087, 0.6581, 0.8144], ["H", "2i", 0.2399, 0.8396, 0.4425], ["H", "2i", 0.3068, 0.1088, 0.2182], ["H", "2i", 0.2804, 0.9016, 0.5605], ["H", "2i", 0.2487, 0.7075, 0.3068], ["H", "2i", 0.3618, 0.3591, -0.0114], ["H", "2i", 0.331, 0.7897, 0.89], ["H", "2i", 0.3679, 0.6806, 0.1581], ["H", "2i", 0.3281, 0.3594, 0.4307], ["H", "2i", 0.4694, 0.8791, 0.4298], ["H", "2i", 0.4513, 0.8147, 0.2047], ["Hg", "2i", 0.1047, 0.1821, 0.8394], ["C", "2i", 0.0495, 0.5593, 0.6442], ["C", "2i", 0.1875, 0.3418, 0.1862], ["C", "2i", 0.2103, 0.1761, 0.2747], ["C", "2i", 0.1973, 0.5741, 0.021], ["C", "2i", 0.2391, 0.7057, 0.8922], ["C", "2i", 0.2671, 0.4151, 0.0536], ["C", "2i", 0.338, 0.8289, 0.4983], ["C", "2i", 0.3754, 0.6614, 0.5776], ["C", "2i", 0.3878, 0.6998, 0.2417], ["C", "2i", 0.462, 0.413, 0.3922], ["C", "2i", 0.4932, 0.4304, 0.692], ["Cl", "2i", 0.1022, 0.1469, 0.6358], ["Cl", "2i", 0.2305, 0.0186, 0.02]], "relaxed_in": "r²SCAN+rVV10", "starting_structure": "a measured one from the Crystallography Open Database"}, "ground_state": {"method": "r²SCAN+rVV10", "program": "dft", "energy_above_hull_meV_per_atom": 217, "band_gap_eV": 3.81, "band_gap_with_spin_orbit_eV": 3.81, "magnetic_order": "none"}, "notes_on_the_results": {"notes": ["The valence bands are as high at the zone-boundary point k = (0, 0.5, 0.5), to within 0.01 eV.", "The remaining notes are on the crystal's structure and ground state.", "Its volume ends 6% smaller than in the measured structure from which it began. The calculation leaves out thermal and zero-point expansion."]}, "run_times": {"this_property": ["HSE06 single point with band energies, 2 runs (68 atoms): 18 s (8 k-points, bands at 1 k-point) and 74 s (12 k-points, bands at 6 k-points) on 32 vCPUs.", "HSE06+SOC single point with band energies (68 atoms, 8 k-points, bands at 1 k-point): 7.0 min on 32 vCPUs (Intel Xeon).", "Together these used 4.5 vCPU-hours."]}}